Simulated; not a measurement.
{"formula": "Sr2LaBiO6", "space_group": "C2/m", "property": "band gap", "method": {"name": "HSE06, without phonons or spin–orbit coupling, but for the values that name the coupling", "program": "dft", "known_error": "In our tests on 150 semiconductors to which it gave 1 to 4 eV, HSE06 missed the measured gap by 0.3 eV on average, and was up to about 1 eV too narrow in ionic ones."}, "notes": ["The change that spin–orbit coupling makes to the gap is from HSE06 made self-consistent with it.", "Coordinates of k are in the reciprocal axes of the conventional cell."], "caution": "The crystal's structure or ground state is in some doubt; see the notes after the results.", "values": {"band_gap_eV": 3.39, "gap_type": "indirect", "valence_top_at": "zone-boundary point k = (0, 0, 0.5)", "conduction_bottom_at": "zone-boundary point k = (1, 0, 0)", "least_direct_gap_eV": 3.72, "least_direct_gap_at": "zone-boundary point k = (1, 0, 0)", "band_gap_with_spin_orbit_eV": 3.4, "least_direct_gap_with_spin_orbit_eV": 3.76}, "structure": {"cell": {"a": 10.412, "b": 6.103, "c": 6.107, "beta": 124.15}, "sites": [["Sr", "4i", 0.246, 0, 0.7223], ["La", "2a", 0, 0, 0], ["Bi", "2d", 0, 0.5, 0.5], ["O", "4i", 0.2699, 0, 0.1567], ["O", "8j", 0.0656, 0.2598, 0.3337]], "relaxed_in": "r²SCAN", "starting_structure": "a guess, made by putting other elements into a known structure and scaling its cell"}, "ground_state": {"method": "r²SCAN", "program": "dft", "energy_above_hull_meV_per_atom": 21, "band_gap_eV": 2.43, "band_gap_with_spin_orbit_eV": 2.45, "magnetic_order": "none"}, "notes_on_the_results": {"notes": ["The remaining notes are on the crystal's structure and ground state.", "The crystal lies 21 meV per atom above another structure of this formula, one from the Materials Project in space group P2_1/c."]}, "run_times": {"this_property": ["HSE06 single point with band energies, 2 runs (10 atoms): 9 s (3×3×3 k-mesh, bands at 2 k-points) and 16 s (60 k-points, bands at 6 k-points) on 16 vCPUs (AMD EPYC).", "HSE06+SOC single point with band energies (10 atoms, 3×3×3 k-mesh, bands at 2 k-points): 50 s on 16 vCPUs (AMD EPYC).", "Together these used 20 vCPU-minutes."]}}